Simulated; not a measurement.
{"material": "K(110) on TiAl-ended Ti₃AlC(001) (antiperovskite structure)", "family": "metal films on conducting carbides and nitrides", "design": {"metal": "K(110)", "substrate": "Ti3AlC(001):TiAl"}, "interface": "K(110) on TiAl-ended Ti₃AlC(001) (antiperovskite structure)", "metal_structure": "bcc", "model": "A clean film on a clean face, at 0 K. It is strained to a common cell with at least six of its atoms to a layer, and never to a smaller one or a multiple of that, even where the two lattices match, so it usually meets the face at many different sites. The work of adhesion is the work to part them, or twice the metal's surface energy if that is less. The contact angle follows from it by the Young–Dupré equation.", "method": "r²SCAN+rVV10 with PAW at 450 eV, in the DFT code. The learned potential PET-MAD searched for the face's reconstruction and the film's placing, and DFT relaxed the lowest that it found, with the ceramic's lower half held and the film's outer layers rigid. There is no dipole correction. Each material's crystal and surface energy, and an insulator's band edges, were calculated once beforehand, and aren't among this design's timed runs.", "check_against_measurements": {"summary": "The work of adhesion was compared with published wetting, mostly read at second hand (Samsonov 1980, Xiao 1996, Nicholas 1998, Frage 2002, and others). Nearly all is of liquid drops, whose works were divided by 0.78, the median ratio of the liquids' measured tensions to the calculated surface energies. Only six pairs on these crystals were scored, too few for a verdict. Changes between Ag, Cu, Co and Ni on TiN were 0.89 J/m² off, against 1.68 for predicting none. The one change of substrate was 2.7 J/m² off, against a single doubtful angle for Co on ZrN, so the least change is supported only for a change of metal. On TiN and TiC, Ag, Cu, Co and Sn came out 0.5 to 1.2 J/m² too high. Pairs that reacted in the laboratory or were disputed were left out, though some are allowed here, such as Co on TiC. The angle was not scored, and the height is unchecked. Those six are all on the rock salt structure. Two that were found later, Cu on Mo₂C and Ag on Ti₂SnC, were missed by 0.1 and 0.2 J/m². The second was calculated to wet fully, so its value is just twice silver's surface energy. The other structures are unchecked, as are films of Sb, Bi and compounds.", "properties": {"work of adhesion": {"bar": "missed, with an error in a change of 1.30 J/m² where at most 0.45 was allowed, on 4 independent changes where 8 were needed", "least_change_taken_as_resolved": "1.5 J/m²"}}}, "warnings": ["This face's ending names its highest atoms, or an ionic crystal's highest cation, which needn't make up its whole outer plane."], "work_of_adhesion_J_per_m2": 0.26, "work_to_part_J_per_m2": 0.75, "work_to_part_before_sides_relax_J_per_m2": 0.78, "work_to_part_by_PET_MAD_J_per_m2": 0.6, "contact_angle_degrees": 0, "metal_surface_energy_J_per_m2": 0.13, "ceramic_surface_energy_mean_of_both_faces_J_per_m2": 2.25, "first_layer_above_highest_ceramic_atom_angstrom": 3.22, "first_layer_to_nearest_ceramic_atom": {"K–Ti": {"least_angstrom": 3.38, "mean_angstrom": 3.57}, "K–Al": {"least_angstrom": 3.63, "mean_angstrom": 3.77}, "K–C": {"least_angstrom": 5.35, "mean_angstrom": 5.47}}, "in_the_top_angstrom_of_a_cell_of_the_bare_face": "1 Ti and 1 Al", "area_angstrom2": 138.5, "film_principal_strains": [0.0423, -0.0451], "angle_as_laid_between_film_shortest_in_plane_bond_and_face_shortest_repeat_degrees": 0.0, "k_mesh": [3, 2, 1], "crystals": ["Ti₃AlC is indexed in Pm-3m, with a = 4.160 Å, as DFT relaxed it. It started from the Materials Project's entry mp-3271, which PET-MAD relaxed first."], "structure_relaxed_by_PET_MAD": {"cell_angstrom": [[-8.321, 8.321, 0.0], [-4.16, -12.481, 0.0], [0.0, 0.0, 32.046]], "elements": ["Ti", "Ti", "Ti", "Ti", "Ti", "Ti", "Ti", "Ti", "Al", "Al", "Al", "Al", "Al", "Al", "Al", "Al", "Ti", "Ti", "Ti", "Ti", "Ti", "Ti", "Ti", "Ti", "Ti", "Ti", "Ti", "Ti", "Ti", "Ti", "Ti", "Ti", "C", "C", "C", "C", "C", "C", "C", "C", "Ti", "Ti", "Ti", "Ti", "Ti", "Ti", "Ti", "Ti", "Al", "Al", "Al", "Al", "Al", "Al", "Al", "Al", "Ti", "Ti", "Ti", "Ti", "Ti", "Ti", "Ti", "Ti", "Ti", "Ti", "Ti", "Ti", "Ti", "Ti", "Ti", "Ti", "C", "C", "C", "C", "C", "C", "C", "C", "K", "K", "K", "K", "K", "K", "K", "K", "K", "K", "K", "K", "K", "K", "K", "K", "K", "K", "K", "K", "K", "K", "K", "K", "K", "K", "K", "K"], "positions_angstrom": [[-6.228, -6.243, 11.809], [-6.228, -2.092, 11.824], [-6.228, 2.067, 11.845], [-10.401, -2.07, 11.851], [-2.078, -6.223, 11.838], [-2.079, -2.068, 11.817], [-2.077, 2.079, 11.805], [-6.234, 6.241, 11.853], [-8.311, -4.156, 11.918], [-8.322, 0.014, 11.903], [-8.331, 4.173, 11.882], [-4.19, -8.317, 11.893], [-4.169, -4.169, 11.903], [-4.155, -0.016, 11.917], [-4.147, 4.156, 11.922], [-0.018, 0.004, 11.903], [-6.24, -4.162, 9.826], [-6.237, -0.001, 9.837], [-6.234, 4.16, 9.847], [-10.396, -0.002, 9.843], [-2.075, -4.164, 9.828], [-2.078, -0.004, 9.822], [-6.242, -8.323, 9.819], [-10.395, -4.162, 9.848], [-8.325, -6.244, 9.837], [-8.324, -2.083, 9.84], [-8.321, 2.078, 9.836], [-4.16, -10.405, 9.826], [-4.161, -6.244, 9.82], [-4.163, -2.085, 9.824], [-4.164, 2.074, 9.831], [-8.32, 6.241, 9.83], [-6.243, -6.242, 9.803], [-6.242, -2.082, 9.81], [-6.242, 2.079, 9.819], [-10.402, -2.082, 9.822], [-2.081, -6.244, 9.815], [-2.081, -2.084, 9.806], [-2.082, 2.076, 9.801], [-6.241, 6.24, 9.822], [-6.241, -6.24, 7.746], [-6.241, -2.08, 7.746], [-6.241, 2.08, 7.746], [-10.401, -2.08, 7.746], [-2.08, -6.24, 7.746], [-2.08, -2.08, 7.746], [-2.08, 2.08, 7.746], [-6.241, 6.241, 7.746], [-8.321, -4.16, 7.746], [-8.321, 0.0, 7.746], [-8.321, 4.16, 7.746], [-4.16, -8.321, 7.746], [-4.16, -4.16, 7.746], [-4.16, 0.0, 7.746], [-4.16, 4.16, 7.746], [0.0, 0.0, 7.746], [-6.241, -4.16, 5.813], [-6.241, -0.0, 5.813], [-6.241, 4.16, 5.813], [-10.401, -0.0, 5.813], [-2.08, -4.16, 5.813], [-2.08, -0.0, 5.813], [-6.241, -8.321, 5.813], [-10.401, -4.16, 5.813], [-8.321, -6.24, 5.815], [-8.321, -2.08, 5.815], [-8.321, 2.08, 5.815], [-4.16, -10.401, 5.815], [-4.16, -6.24, 5.815], [-4.16, -2.08, 5.815], [-4.16, 2.08, 5.815], [-8.321, 6.241, 5.815], [-6.24, -6.24, 5.5], [-6.24, -2.08, 5.5], [-6.24, 2.08, 5.5], [-10.401, -2.08, 5.5], [-10.401, 2.08, 5.5], [-2.08, -2.08, 5.5], [-6.24, -10.401, 5.5], [-10.401, -6.24, 5.5], [-2.438, -3.137, 15.002], [-6.543, -0.938, 15.067], [-6.604, -5.986, 15.04], [-6.603, -10.868, 15.021], [-2.443, -7.853, 15.045], [-10.631, -4.084, 15.113], [-6.515, 3.765, 15.079], [-0.713, -1.111, 18.912], [-4.826, 0.819, 19.004], [-4.91, -3.949, 18.989], [-4.891, -8.829, 18.913], [-9.025, 2.488, 18.936], [-9.022, -2.195, 19.019], [-9.004, -6.89, 19.035], [-2.639, -2.71, 22.797], [-6.799, -0.927, 22.797], [-6.799, -5.682, 22.797], [-6.799, -10.436, 22.797], [-2.639, -7.465, 22.797], [-10.959, -3.898, 22.797], [-6.799, 3.828, 22.797], [-0.558, -1.224, 26.546], [-4.719, 0.559, 26.546], [-4.719, -4.196, 26.546], [-4.719, -8.95, 26.546], [-8.879, 2.342, 26.546], [-8.879, -2.413, 26.546], [-8.879, -7.167, 26.546]]}, "structure_relaxed_by_DFT": {"cell_angstrom": [[-8.321, 8.321, 0.0], [-4.16, -12.481, 0.0], [0.0, 0.0, 32.046]], "elements": ["Ti", "Ti", "Ti", "Ti", "Ti", "Ti", "Ti", "Ti", "Al", "Al", "Al", "Al", "Al", "Al", "Al", "Al", "Ti", "Ti", "Ti", "Ti", "Ti", "Ti", "Ti", "Ti", "Ti", "Ti", "Ti", "Ti", "Ti", "Ti", "Ti", "Ti", "C", "C", "C", "C", "C", "C", "C", "C", "Ti", "Ti", "Ti", "Ti", "Ti", "Ti", "Ti", "Ti", "Al", "Al", "Al", "Al", "Al", "Al", "Al", "Al", "Ti", "Ti", "Ti", "Ti", "Ti", "Ti", "Ti", "Ti", "Ti", "Ti", "Ti", "Ti", "Ti", "Ti", "Ti", "Ti", "C", "C", "C", "C", "C", "C", "C", "C", "K", "K", "K", "K", "K", "K", "K", "K", "K", "K", "K", "K", "K", "K", "K", "K", "K", "K", "K", "K", "K", "K", "K", "K", "K", "K", "K", "K"], "positions_angstrom": [[-6.214, -6.255, 11.826], [-6.226, -2.11, 11.844], [-6.232, 2.058, 11.858], [-10.4, -2.068, 11.856], [-2.078, -6.218, 11.852], [-2.068, -2.05, 11.841], [-2.056, 2.098, 11.824], [-6.235, 6.239, 11.861], [-8.317, -4.166, 11.848], [-8.327, 0.005, 11.838], [-8.33, 4.171, 11.828], [-4.164, -8.317, 11.801], [-4.163, -4.171, 11.821], [-4.158, -0.005, 11.845], [-4.149, 4.157, 11.854], [-0.008, 0.014, 11.819], [-6.24, -4.161, 9.82], [-6.238, -0.0, 9.829], [-6.236, 4.16, 9.832], [-10.393, 0.0, 9.82], [-2.076, -4.16, 9.82], [-2.079, 0.0, 9.817], [-6.241, -8.321, 9.811], [-10.394, -4.16, 9.827], [-8.321, -6.244, 9.823], [-8.32, -2.084, 9.827], [-8.319, 2.081, 9.824], [-4.157, -10.399, 9.806], [-4.158, -6.238, 9.804], [-4.16, -2.08, 9.819], [-4.161, 2.078, 9.823], [-8.319, 6.246, 9.819], [-6.24, -6.241, 9.807], [-6.24, -2.08, 9.816], [-6.24, 2.081, 9.822], [-10.399, -2.08, 9.821], [-2.078, -6.241, 9.819], [-2.079, -2.08, 9.814], [-2.08, 2.08, 9.807], [-6.24, 6.24, 9.824], [-6.241, -6.24, 7.746], [-6.241, -2.08, 7.746], [-6.241, 2.08, 7.746], [-10.401, -2.08, 7.746], [-2.08, -6.24, 7.746], [-2.08, -2.08, 7.746], [-2.08, 2.08, 7.746], [-6.241, 6.241, 7.746], [-8.321, -4.16, 7.746], [-8.321, 0.0, 7.746], [-8.321, 4.16, 7.746], [-4.16, -8.321, 7.746], [-4.16, -4.16, 7.746], [-4.16, 0.0, 7.746], [-4.16, 4.16, 7.746], [0.0, 0.0, 7.746], [-6.241, -4.16, 5.813], [-6.241, 0.0, 5.813], [-6.241, 4.16, 5.813], [-10.401, 0.0, 5.813], [-2.08, -4.16, 5.813], [-2.08, 0.0, 5.813], [-6.241, -8.321, 5.813], [-10.401, -4.16, 5.813], [-8.321, -6.24, 5.815], [-8.321, -2.08, 5.815], [-8.321, 2.08, 5.815], [-4.16, -10.401, 5.815], [-4.16, -6.24, 5.815], [-4.16, -2.08, 5.815], [-4.16, 2.08, 5.815], [-8.321, 6.241, 5.815], [-6.24, -6.24, 5.5], [-6.24, -2.08, 5.5], [-6.24, 2.08, 5.5], [-10.401, -2.08, 5.5], [-10.401, 2.08, 5.5], [-2.08, -2.08, 5.5], [-6.24, -10.401, 5.5], [-10.401, -6.24, 5.5], [-2.56, -3.404, 15.056], [-6.626, -0.78, 15.097], [-6.729, -5.795, 15.131], [-6.767, -11.009, 15.096], [-2.567, -7.978, 15.044], [-10.769, -4.118, 15.069], [-6.54, 3.841, 15.065], [-0.711, -1.099, 18.949], [-4.851, 0.791, 19.069], [-4.874, -3.968, 19.033], [-4.891, -8.78, 18.951], [-9.016, 2.464, 18.95], [-9.02, -2.241, 18.994], [-9.02, -6.955, 19.062], [-2.638, -2.708, 22.806], [-6.798, -0.925, 22.806], [-6.798, -5.68, 22.806], [-6.798, -10.435, 22.806], [-2.638, -7.463, 22.806], [-10.958, -3.897, 22.806], [-6.798, 3.83, 22.806], [-0.557, -1.222, 26.555], [-4.718, 0.561, 26.555], [-4.718, -4.194, 26.555], [-4.718, -8.949, 26.555], [-8.878, 2.344, 26.555], [-8.878, -2.411, 26.555], [-8.878, -7.166, 26.555]]}, "work_of_adhesion_is_capped": "The calculated work to part is larger than the metal's own work of cohesion, so the work of adhesion is the latter. The work to part is the interface's, and a margin of under about 0.1 J/m² doesn't settle which would break first.", "run_times": ["search of a film's placings with PET-MAD (108 atoms): 78 s on 16 vCPUs (AMD EPYC).", "r²SCAN+rVV10 relaxation of a slab, 5 runs (28 to 108 atoms): 50 to 223 s each on 16 vCPUs (AMD EPYC, Intel Xeon)."]}